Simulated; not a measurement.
{"formula": "Na3Mn2Cl8", "space_group": "C2/m", "property": "band gap", "method": {"name": "HSE06, without phonons or spin–orbit coupling", "program": "dft", "known_error": "In our tests HSE06 and r²SCAN disagreed on which magnets are half-metals, as on Co₂MnSi and Co₂FeSi, and we have no test of one spin's gap against measurement."}, "notes": ["HSE06 exaggerates a metal's splitting of the spins, and can make a half-metal of one that really has no such gap, or no moments.", "The calculation keeps the crystal's symmetry, so it could miss a gap that needs orbitals or charges to order, or atoms to pair.", "The remaining notes are on the crystal's structure and ground state.", "r²SCAN+U+rVV10 can choose the wrong magnetic order, or give one to a crystal that really has none."], "caution": "The crystal's structure or ground state is in some doubt; see the notes after the results.", "values": {"band_gap_eV": 0.0, "gap_of_one_spin_eV": 5.23, "sizes_of_the_largest_moments_within_atomic_spheres_μB": {"Mn": 4.15}}, "structure": {"cell": {"a": 13.132, "b": 7.536, "c": 6.343, "beta": 107.05}, "sites": [["Na", "2a", 0, 0, 0], ["Na", "4h", 0, 0.2592, 0.5], ["Mn", "4i", 0.2506, 0, 0.502], ["Cl", "4i", 0.1332, 0, 0.7271], ["Cl", "4i", 0.3607, 0, 0.2712], ["Cl", "8j", 0.1413, 0.2467, 0.263]], "relaxed_in": "r²SCAN+U+rVV10 (U = 1.7 eV on Mn)", "starting_structure": "a calculated one from the Alexandria database"}, "ground_state": {"method": "r²SCAN+U+rVV10", "program": "dft", "energy_above_hull_meV_per_atom": 56, "band_gap_eV": 0.0, "magnetic_order": "ferromagnetic"}, "notes_on_the_results": {"notes": ["It is a half-metal in HSE06: the minority spin has a gap of 5.23 eV, with the Fermi level about 1.5 eV above the gap's lower edge.", "In r²SCAN+U+rVV10 it is a half-metal too.", "The remaining notes are on the crystal's structure and ground state.", "The crystal's relaxation moved far from the starting structure.", "The crystal comes out as a metal with its U, which suits insulators: a U favours moments, and an order of charges or orbitals that would open a gap can be missed."]}, "run_times": {"this_property": ["HSE06 single point with band energies (13 atoms, 60 k-points, bands at 12 k-points, spin-polarised): 7.5 min on 16 vCPUs (AMD EPYC).", "HSE06 single point with band energies (13 atoms, 60 k-points, bands at 12 k-points, spin-polarised): 3.8 min on 32 vCPUs (AMD EPYC).", "PBEsol+U single point, 2 runs (13 atoms, 8 k-points, spin-polarised): 5 to 12 s each on 4 vCPUs.", "PBEsol+U search for the lowest filling of the orbitals (13 atoms, 8 k-points, spin-polarised, light settings): 14 s on 4 vCPUs (AMD EPYC 9R45).", "Together these used 4.1 vCPU-hours."]}}